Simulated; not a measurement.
{"formula": "ScTa2Co9", "space_group": "R-3m", "property": "plasma frequency and Fermi velocity", "method": {"name": "r²SCAN", "program": "The DFT code and BoltzTraP2 26.3.1", "known_error": "In our tests on 28 metals, its plasma frequencies missed the measured ones by 13% in the median and were mostly too high, most of all in the magnets Fe and FeSn, at 1.7 and 2.6 times the measured."}, "notes": ["BoltzTraP2 interpolated the bands from 1030 irreducible k-points. The sums over the Fermi surface are at 300 K, without spin–orbit coupling. The plasma frequency is Drude's, unscreened. All electrons are taken to have one mean free path λ, which isn't calculated. Correlations that make electrons heavier are left out.", "These are the figures of the magnetic order that is given, and can change much with that order.", "The remaining notes are on the crystal's structure and ground state.", "r²SCAN puts the magnetic metals Cr, Fe and Co too low in energy beside many of their compounds, so one that has been made can seem unstable, most of all where that element is among its competing phases.", "r²SCAN can give a metal moments that are too large, or that the real one lacks, and can choose the wrong order."], "structure": {"cell": {"a": 4.751, "c": 23.532}, "sites": [["Sc", "3a", 0, 0, 0], ["Ta", "6c", 0, 0, 0.1432], ["Co", "3b", 0, 0, 0.5], ["Co", "6c", 0, 0, 0.3336], ["Co", "18h", 0.1656, 0.8344, 0.2489]], "relaxed_in": "r²SCAN", "starting_structure": "a calculated one from the Alexandria database"}, "values": {"plasma_frequency_eV": 2.66, "rms_fermi_velocity_1e5_m_per_s": 1.83, "resistivity_times_mean_free_path_1e-16_ohm_m2": 15.1, "lowest_plasma_frequency_eV": 2.42, "highest_plasma_frequency_eV": 2.78, "resistivity_times_mean_free_path_along_best_axis_1e-16_ohm_m2": 13.8, "resistivity_times_mean_free_path_along_worst_axis_1e-16_ohm_m2": 18.6, "spin_polarisation_of_current_percent": 34}, "ground_state": {"method": "r²SCAN", "program": "dft", "energy_above_hull_meV_per_atom": 49, "magnetic_order": "ferromagnetic"}, "notes_on_the_results": {"notes": ["The plasma frequency is 2.78 eV in the ab plane and 2.42 along c, with a root mean square of 2.66.", "The resistivity times λ is 13.8 × 10⁻¹⁶ Ω m² in the ab plane and 18.6 along c, with a harmonic mean of 15.1.", "The mean plasma frequency is 2.18 eV for the majority spin and 1.53 eV for the minority spin, which add in squares. In these sums the two spins have 0.33 and 0.70 states per eV and atom, with root-mean-square velocities of 2.65 and 1.28 × 10⁵ m/s. With one relaxation time, the current's spin polarisation is 34%, in favour of the majority spin."]}, "run_times": {"this_property": ["r²SCAN single point with band energies, 10 runs (12 atoms, 784 k-points, spin-polarised): from 40 s (bands at 144 k-points) to 1.8 min (bands at 320 k-points) on 16 vCPUs (Intel Xeon), summing to 11 min.", "BoltzTraP2, band interpolation and Boltzmann transport, 4 runs (12 atoms, 24 bands): from 7 s (58 irreducible k-points) to 15 s (1,030 irreducible k-points) on 4 vCPUs (Intel Xeon), summing to 39 s.", "Together these used 2.9 vCPU-hours."]}}